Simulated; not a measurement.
{"formula": "InRhBr6", "space_group": "C2", "property": "relaxed structure and formation energy", "method": {"name": "r²SCAN+rVV10", "program": "dft", "known_error": "On layered crystals in our tests, it missed measured formation enthalpies by 0.08 eV per atom and volumes by 1.9% on average. Its competing phases and elements may have used any of our builds. Put on one zero, their energies agreed within 0.13 meV per atom in nine of ten, but about one magnetic run in fifty ended in another state."}, "notes": ["A learned potential took the relaxation's first steps, and DFT finished it. No distortion of lower symmetry was looked for, except any that an order of spins or orbitals brings, so the crystal may be unstable against one.", "The hull is built from a list of measured and predicted phases of these elements, in the same method. Most of those were relaxed by a learned potential and then loosely by DFT, which in a few left the potential's cell as it was.", "In our tests the cohesive energies of 22 transition metals missed by 0.4 eV per atom on average, and a compound carries its elements' errors in proportion.", "A label such as Br1 counts that element's sites, in the structure's order.", "Through its 6 Br, In shares edges with 3 Rh. Through its 6 Br, Rh shares edges with 3 In.", "The formation energy is relative to fcc In, fcc Rh and solid Br₂.", "Our list of phases has no other structure of this formula, so none was compared.", "In our tests on compounds of Rh, Ir, Pd, Pt or Au with oxygen or a halogen, the gap in r²SCAN+rVV10 was typically 30 to 50% narrower than HSE06's, which may itself be too wide."], "values": {"formation_energy_eV_per_atom": -0.788, "energy_above_hull_meV_per_atom": 0, "cohesive_energy_eV_per_atom": 2.96, "band_gap_eV": 1.77, "gap_is_direct": false, "least_direct_gap_eV": 1.91, "density_g_per_cm3": 5.09, "volume_Å3_per_atom": 28.45, "magnetic_order": "none", "dimensions_of_bonding": 2, "is_polar": true, "nearest_neighbours_Å": {"Rh–Br": 2.49, "In–Br": 2.67}, "neighbours": {"In": "6 Br (2 at 2.67, 2 at 2.68 and 2 at 2.69 Å) [InBr₆ octahedron, angles 82 to 93°]", "Rh": "6 Br at 2.49 Å [RhBr₆ octahedron]", "Br1": "1 Rh at 2.49 Å and 1 In at 2.68 Å (Rh–Br–In 94°)", "Br2": "1 Rh at 2.49 Å and 1 In at 2.67 Å (Rh–Br–In 94°)", "Br3": "1 Rh at 2.49 Å and 1 In at 2.69 Å (Rh–Br–In 94°)"}, "shortest_distances_of_other_pairs_Å": {"In–Rh": 3.78}, "lowest_mixture_of_other_formulas": [{"formula": "InBr3", "space_group": "C2/m", "share_of_atoms": 0.5, "formation_energy_eV_per_atom": -1.007, "structure_is_from": "the Materials Project"}, {"formula": "RhBr3", "space_group": "C2/m", "share_of_atoms": 0.5, "formation_energy_eV_per_atom": -0.563, "structure_is_from": "the Materials Project"}], "energy_above_that_mixture_meV_per_atom": -3}, "structure": {"cell": {"a": 6.558, "b": 11.318, "c": 6.486, "beta": 108.98}, "sites": [["In", "2a", 0, 0, 0], ["Rh", "2a", 0, 0.6665, 0], ["Br", "4c", 0.2261, 0.8217, 0.241], ["Br", "4c", 0.2328, 0.665, 0.7642], ["Br", "4c", 0.2329, 0.513, 0.2388]], "relaxed_in": "r²SCAN+rVV10", "before_relaxation": {"source": "a calculated one from the Open Quantum Materials Database", "space_group": "C2", "cell": {"a": 6.69, "b": 11.579, "c": 6.934, "beta": 108.93}, "sites": [["In", "2a", 0, 0, 0], ["Rh", "2a", 0, 0.6664, 0], ["Br", "4c", 0.2203, 0.8209, 0.2264], ["Br", "4c", 0.2292, 0.6627, 0.7769], ["Br", "4c", 0.2338, 0.5165, 0.2245]]}}, "notes_on_the_results": {"notes": ["The strongest bonds, judged by their lengths, form layers, and the shortest contact between those is Br–Br at 3.78 Å.", "No moments survive from a start with parallel spins.", "The band gap is indirect, from the zone-boundary point k = (0.5, 0.5, −0.5) to the zone-boundary point k = (0, 1, 0.5). The least direct gap lies at the zone-boundary point k = (0, 1, 0.5). Here k is in the reciprocal axes of the conventional cell."]}, "run_times": {"relaxation_and_ground_state": ["The learned potential PET-MAD, first guess at the structure, which DFT may not use (8 atoms): 12 s on 4 vCPUs (Intel Xeon).", "r²SCAN+rVV10 single point (8 atoms, 36 k-points, spin-polarised): 24 s on 4 vCPUs (Intel Xeon).", "r²SCAN+rVV10 relaxation (8 atoms, 36 k-points, 7 steps): 27 s on 4 vCPUs (Intel Xeon).", "r²SCAN+rVV10 relaxation (8 atoms, 192 k-points, 2 steps): 12 s on 16 vCPUs (Intel Xeon).", "r²SCAN+rVV10 single point with band energies (8 atoms, 36 k-points, bands at 120 k-points): 6 s on 16 vCPUs (AMD EPYC).", "r²SCAN+rVV10 single point with band energies (8 atoms, 36 k-points, bands at 60 k-points): 42 s on 4 vCPUs (Intel Xeon).", "Together these used 12 vCPU-minutes."]}}